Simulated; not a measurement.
{"formula": "B6P", "space_group": "R-3m", "property": "Seebeck coefficient against doping and temperature", "of": {"carriers": "electrons"}, "method": {"name": "Boltzmann equation at a constant relaxation time, on r²SCAN's bands with spin–orbit coupling", "program": "The DFT code and BoltzTraP2 26.3.1"}, "notes": ["BoltzTraP2 interpolated the bands from 442 k-points that symmetry leaves distinct, and misses further points near the edges by about 1 meV.", "Each mass is that of one parabolic band with as many electrons and the same conductivity or Seebeck coefficient.", "The values without an axis are for grains of all orientations side by side.", "While one sign of carrier conducts, the coefficient depends on how the relaxation time changes with energy, and not on its length. The second set of values has scattering in proportion to the density of states, which in doped crystals missed measurements by more, nearly always falling short, and sometimes had the wrong sign.", "The highest power factor is sought among the dopings of 10¹⁷ to 10²¹ per cm³ that give the coefficient the carriers' own sign, and leave the Fermi level within 0.5 eV of the gap.", "Doping only moves the Fermi level in the static crystal's bands, which is crude at 10²¹ per cm³. Phonon drag and polarons are left out, and whether the crystal can be so doped or so heated isn't calculated.", "The remaining notes are on the crystal's structure and ground state.", "The gap in r²SCAN is typically 20 to 30% too narrow, by our tests."], "caution": "Some of these results are doubtful; see the notes after them.", "values": {"net_doping_per_cm3": [1e+18, 1e+19, 1e+20, 1e+21], "seebeck_coefficient_microvolt_per_K": {"300 K": [-490, -294, -121, -33], "600 K": [-581, -384, -196, -67], "900 K": [-638, -440, -248, -99]}, "seebeck_coefficient_with_scattering_by_density_of_states_microvolt_per_K": {"300 K": [-439, -246, -86, -1], "600 K": [-529, -332, -148, -14], "900 K": [-579, -381, -190, -35]}, "seebeck_coefficient_by_axis_microvolt_per_K": {"a": {"300 K": [-489, -294, -120, -31], "600 K": [-580, -383, -194, -63], "900 K": [-635, -438, -245, -94]}, "c": {"300 K": [-490, -295, -122, -35], "600 K": [-583, -385, -197, -71], "900 K": [-641, -443, -252, -104]}}, "conductivity_over_relaxation_time_1e18_per_ohm_m_s": {"300 K": [0.075, 0.75, 7.4, 62], "600 K": [0.073, 0.72, 7.1, 60], "900 K": [0.069, 0.69, 6.8, 58]}, "conductivity_over_relaxation_time_by_axis_1e18_per_ohm_m_s": {"a": {"300 K": [0.058, 0.58, 5.7, 47], "600 K": [0.056, 0.56, 5.4, 45], "900 K": [0.052, 0.52, 5.1, 42]}, "c": {"300 K": [0.11, 1.1, 11, 94], "600 K": [0.11, 1.1, 10, 92], "900 K": [0.1, 1.0, 10, 89]}}, "fermi_level_above_the_conduction_band_bottom_eV": {"300 K": [-0.08, -0.02, 0.07, 0.33], "600 K": [-0.22, -0.1, 0.04, 0.32], "900 K": [-0.38, -0.2, -0.01, 0.3]}, "conductivity_mass_in_electron_masses": {"300 K": [0.37, 0.37, 0.38, 0.45], "600 K": [0.39, 0.39, 0.4, 0.47], "900 K": [0.41, 0.41, 0.42, 0.49]}, "seebeck_mass_in_electron_masses": {"300 K": [0.97, 0.97, 0.98, 1.1], "600 K": [0.99, 0.99, 1.0, 1.2], "900 K": [1.0, 1.0, 1.0, 1.2]}, "highest_power_factor_over_relaxation_time_1e10_W_per_m_K2_s": {"300 K": 11, "600 K": 30, "900 K": 57}, "doping_at_that_power_factor_per_cm3": {"300 K": 8e+19, "600 K": 3e+20, "900 K": 7e+20}, "seebeck_coefficient_at_that_power_factor_microvolt_per_K": {"300 K": -133, "600 K": -132, "900 K": -119}, "gap_of_these_bands_eV": 2.67}, "structure": {"cell": {"a": 5.98, "c": 11.829}, "sites": [["B", "18h", 0.1046, 0.8954, 0.3826], ["B", "18h", 0.1555, 0.8445, 0.5284], ["P", "6c", 0, 0, 0.0949]], "relaxed_in": "r²SCAN", "starting_structure": "a calculated one from the Materials Project"}, "ground_state": {"method": "r²SCAN", "program": "dft", "energy_above_hull_meV_per_atom": 0, "magnetic_order": "none"}, "notes_on_the_results": {"notes": ["The bands have a gap of 2.67 eV, against a gap of 2.67 eV without spin–orbit coupling.", "Within 0.3 eV of their bottom, the conduction bands have minima at the zone-boundary point k = (0.5, 0, 0.5) (3 valleys). Here k is in the reciprocal axes of the conventional cell. Valleys with a barrier of under 15 meV between them count as one."], "on_the_method": {"known_error": "In our only tests with gaps over 1 eV in r²SCAN, on three oxides and TiCoSb, whose gaps reach 2.2 eV, it fell short of all 14 measured coefficients, typically by a third."}}, "run_times": {"this_property": ["r²SCAN+SOC single point with band energies, 3 runs (14 atoms, 80 k-points): from 6 s (bands at 44 k-points) to 18 s (bands at 221 k-points) on 16 vCPUs (AMD EPYC), summing to 40 s.", "BoltzTraP2, band interpolation and Boltzmann transport (14 atoms, 7 bands, 442 irreducible k-points): 7 s on 4 vCPUs (AMD EPYC).", "BoltzTraP2, band interpolation and search for valleys (14 atoms, 7 bands, 442 irreducible k-points): 5 s on 4 vCPUs (AMD EPYC).", "Together these used 11 vCPU-minutes."]}}